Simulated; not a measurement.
{"formula": "V6Cr2Al", "space_group": "C2/m", "property": "magnetic ground state among collinear orders", "method": {"name": "r²SCAN", "program": "dft", "known_error": "On metals of V to Ni other than oxides and halides in our tests, it told rightly whether a magnet has a net moment or is an antiferromagnet in 82 of 96, made strong magnets' net moments 14% too large on average, and gave moments to 13 of 22 that have no magnetic order. Its competing phases and elements may have used any of our builds. Put on one zero, their energies agreed within 0.13 meV per atom in nine of ten, but about one magnetic run in fifty ended in another state."}, "notes": ["The moments are spins alone, and a site's is that within a sphere whose radius is about 0.4 of its atom's shortest bond.", "A label such as V1 counts that element's sites, in the structure's order.", "r²SCAN puts the magnetic metals Cr, Fe and Co too low in energy beside many of their compounds, so one that has been made can seem unstable, most of all where that element is among its competing phases.", "Plain r²SCAN's moments in the antiferromagnetic metals that we tested were about right where the measured ones are large, but 1 to 2 μB too high where those are about 2 μB or less. Plain r²SCAN also gives moments, small or large, to many metals that have no magnetic order."], "caution": "Some of these results are doubtful; see the notes after them.", "values": {"magnetic_order": "antiferromagnetic", "kind_of_order_is_decided_in_this_method": true, "net_moment_μB_per_formula_unit": 0.0, "site_moments_μB": {"V1": [0.18, -0.18], "V2": [0.96, -0.96], "V3": [0.92, -0.92], "Cr": [1.66, -1.66]}, "list_of_orders": [{"order": "the ground state's order (spins opposed in all of the V3–V3 pairs at 2.45 Å, all of the Cr–V3 pairs at 2.50 Å, none of the V1–V1 pairs at 2.50 Å, all of the V1–V3 pairs at 2.54 Å and none of the Cr–V1 pairs at 2.55 Å)", "energy_meV_per_magnetic_atom": -4.6}, {"order": "spins opposed in none of the V3–V3 pairs at 2.45 Å and all of the Cr–V3 pairs at 2.50 Å (0.8 μB on only 2/3 of the V)", "energy_meV_per_magnetic_atom": 0}, {"order": "spins opposed in all of the V3–V3 pairs at 2.45 Å, all of the Cr–V3 pairs at 2.50 Å, none of the V1–V1 pairs at 2.50 Å, none of the V1–V3 pairs at 2.54 Å and all of the Cr–V1 pairs at 2.55 Å", "energy_meV_per_magnetic_atom": 7.0}]}, "structure": {"cell": {"a": 12.33, "b": 4.213, "c": 4.952, "beta": 110.94}, "sites": [["V", "4i", 0.2247, 0, 0.104], ["V", "4i", 0.3367, 0, 0.6715], ["V", "4i", 0.4396, 0, 0.2333], ["Cr", "4i", 0.1138, 0, 0.5662], ["Al", "2a", 0, 0, 0]], "relaxed_in": "r²SCAN", "starting_structure": "a calculated one from the Alexandria database"}, "ground_state": {"method": "r²SCAN", "program": "dft", "energy_above_hull_meV_per_atom": 98}, "notes_on_the_results": {"notes": ["By their coarse meshes of k-points, the list's energies can be several meV off.", "Spins are opposed in all of the Cr–V3 pairs at 2.51 Å and in all of the V3–V3 pairs at 2.53 Å.", "This is the lowest state found from 64 collinear starts. The list's distances and energies, per magnetic atom, are from rougher runs with fewer k-points, on the structure relaxed from parallel spins. With the two compared states relaxed and with the full k-points, this state lies 11.7 meV per magnetic atom below the state that parallel spins led to. Some spins of a parallel start turned over by themselves, so there is no relaxed parallel state to compare with. The list leaves out further states, from +8.8 up. The atoms that count as magnetic here are 2/3 of the V and all of the Cr."]}}